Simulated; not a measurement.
{"formula": "Cu2ZnSiTe2Se2", "space_group": "C2", "property": "effective masses", "method": {"name": "r²SCAN without spin–orbit coupling or phonons, as the bare bands' conductivity masses, averaged over each edge's carriers at 300 K", "program": "The DFT code and BoltzTraP2 26.3.1"}, "notes": ["A carrier's mass is the harmonic mean over directions.", "The distance to the next band is the least at one k-point, among the states within 0.1 eV of the edge.", "Spin–orbit coupling on its heavy atoms can change the masses markedly.", "The remaining notes are on the crystal's structure and ground state.", "r²SCAN puts Cu's and Ag's filled d levels too high, so such a compound's gap is typically 0.6 to 1.1 eV too narrow, and can close."], "caution": "Some of these results are doubtful; see the notes after them.", "values": {"electron_mass_mₑ": 0.14, "electron_masses_by_direction_mₑ": {"along b": 0.14, "at 30° from c": 0.14, "at 30° from the normal to the bc plane": 0.15}, "electron_density_of_states_mass_mₑ": 0.13, "effective_density_of_conduction_states_at_300_K_per_cm3": 1.2e+18, "conduction_bottom_at": "Γ", "distance_to_the_next_conduction_band_eV": 0.82, "hole_mass_mₑ": 0.64, "hole_masses_by_direction_mₑ": {"at 20° from the normal to the ab plane": 0.53, "along b": 0.61, "at 20° from a": 0.86}, "hole_density_of_states_mass_mₑ": 1.3, "effective_density_of_valence_states_at_300_K_per_cm3": 3.7e+19, "valence_top_at": "Γ", "distance_to_the_next_valence_band_eV": 0.0}, "structure": {"cell": {"a": 12.779, "b": 5.76, "c": 5.737, "beta": 115.88}, "sites": [["Cu", "4c", 0.2498, 0, 0.2779], ["Zn", "2a", 0, 0.4869, 0], ["Si", "2b", 0, 0.0264, 0.5], ["Te", "4c", 0.1314, 0.7658, 0.8697], ["Se", "4c", 0.1234, 0.2446, 0.3836]], "relaxed_in": "r²SCAN", "starting_structure": "a calculated one from the Open Quantum Materials Database"}, "ground_state": {"method": "r²SCAN", "program": "dft", "energy_above_hull_meV_per_atom": 37, "magnetic_order": "none"}, "notes_on_the_results": {"notes": ["Two bands meet at the valence top.", "The gap of these bands, 0.72 eV, is well under HSE06's with spin–orbit coupling, 1.21, so a light band's mass is probably too light."], "on_the_method": {"known_error": "These bands' gap is far from HSE06's, which our tests don't cover, and a light band's mass can then be off by a factor of two or more."}}, "run_times": {"this_property": ["r²SCAN single point with band energies, 2 runs (8 atoms, 135 k-points): 14 s (bands at 14 k-points) and 28 s (bands at 72 k-points) on 4 vCPUs (AMD EPYC).", "r²SCAN single point with band energies, 4 runs (8 atoms, 135 k-points): from 19 s (bands at 263 k-points) to 24 s (bands at 320 k-points) on 16 vCPUs (AMD EPYC), summing to 86 s.", "BoltzTraP2, band interpolation and Boltzmann transport (8 atoms, 4 bands, 610 irreducible k-points): 23 s on 4 vCPUs (Intel Xeon).", "Together these used 27 vCPU-minutes."]}}